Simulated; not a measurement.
{"series": "The ions of Al(NH3)X3, in the gas", "what_changes": "the ligand X", "about": "These values are gathered from the members' own records, and the series may have further members that aren't given here. A pair of members is compared in the methods that have both. The methods disagree on it if two put it in opposite orders, each by more than any stated margin, and it's otherwise too close to tell if one is within that margin. Signs are counted likewise. A percentage is null where the mean size is within the margin. Agreement between methods doesn't show that they're right.", "quantities": [{"quantity": "the vertical ionisation energy, in eV", "methods_and_checks": ["Single points in PySCF, in a triple-zeta basis with diffuse functions (quadruple zeta for CCSD(T)), on ωB97X-D3(BJ) structures, with a shared spin–orbit shift and, unless the value is vertical, zero-point energy. A member may never have been made. The check that follows covers only the members that are marked as within it. On 58 measured vertical ionisation energies of main-group molecules (all closed-shell, and mostly halides, hydrides and organics), ωB97M-V is off by a mean of 0.14 eV (1.3%), which passes the limit of 3% that was set beforehand, as do its trends."], "members": [{"member": "AlH3(NH3) (X = H)", "ωB97M-V": 10.03, "PBE0-D3(BJ)": 9.79, "r²SCAN-D4": 9.66, "B2GP-PLYP-D3(BJ)": 9.99, "CCSD(T)": 10.14}, {"member": "AlMe3(NH3) (X = Me)", "ωB97M-V": 8.97, "PBE0-D3(BJ)": 8.67, "r²SCAN-D4": 8.49, "B2GP-PLYP-D3(BJ)": 8.94, "CCSD(T)": 9.11}, {"member": "AlCl3(NH3) (X = Cl)", "ωB97M-V": 10.97, "PBE0-D3(BJ)": 10.48, "r²SCAN-D4": 10.21, "B2GP-PLYP-D3(BJ)": 10.85, "CCSD(T)": 11.18}], "agreement": {"margin": 0.05, "all methods": {"on_each_member's_sign": {"agree": 3, "disagree": 0}, "on_each_pair's_order": {"agree": 3, "disagree": 0}}, "PBE0-D3(BJ) against ωB97M-V": {"on_each_member's_sign": {"agree": 3, "disagree": 0}, "on_each_pair's_order": {"agree": 3, "disagree": 0}, "mean_difference": -0.343, "mean_absolute_difference_as_percent_of_the_mean_size": 3.4, "mean_absolute_difference_in_changes_between_members_as_percent_of_their_mean_size": 12.5}, "r²SCAN-D4 against ωB97M-V": {"on_each_member's_sign": {"agree": 3, "disagree": 0}, "on_each_pair's_order": {"agree": 3, "disagree": 0}, "mean_difference": -0.537, "mean_absolute_difference_as_percent_of_the_mean_size": 5.4, "mean_absolute_difference_in_changes_between_members_as_percent_of_their_mean_size": 19.5}, "B2GP-PLYP-D3(BJ) against ωB97M-V": {"on_each_member's_sign": {"agree": 3, "disagree": 0}, "on_each_pair's_order": {"agree": 3, "disagree": 0}, "mean_difference": -0.0633, "mean_absolute_difference_as_percent_of_the_mean_size": 0.6, "mean_absolute_difference_in_changes_between_members_as_percent_of_their_mean_size": 4.5}, "CCSD(T) against ωB97M-V": {"on_each_member's_sign": {"agree": 3, "disagree": 0}, "on_each_pair's_order": {"agree": 3, "disagree": 0}, "mean_difference": 0.153, "mean_absolute_difference_as_percent_of_the_mean_size": 1.5, "mean_absolute_difference_in_changes_between_members_as_percent_of_their_mean_size": 5.0}}}, {"quantity": "the adiabatic ionisation energy, in eV", "methods_and_checks": ["Single points in PySCF, in a triple-zeta basis with diffuse functions (quadruple zeta for CCSD(T)), on ωB97X-D3(BJ) structures, with a shared spin–orbit shift and, unless the value is vertical, zero-point energy. A member may never have been made. Each ion has the lowest form that any start reached. Other isomers weren't searched for, and may lie lower. The check that follows covers only the members that are marked as within it. On 34 measured adiabatic ionisation energies of main-group molecules (mostly small hydrides, halides and alkyls, and none of Ga, In, Sn or Zn), ωB97M-V is off by a mean of 0.16 eV (1.6%), which passes the limit of 3% that was set beforehand, as do its trends."], "members": [{"member": "AlH3(NH3) (X = H)", "ωB97M-V": 8.9, "PBE0-D3(BJ)": 8.73, "r²SCAN-D4": 8.68, "B2GP-PLYP-D3(BJ)": 8.85, "CCSD(T)": 8.97}, {"member": "AlMe3(NH3) (X = Me)", "ωB97M-V": 8.0, "PBE0-D3(BJ)": 7.85, "r²SCAN-D4": 7.75, "B2GP-PLYP-D3(BJ)": 7.94, "CCSD(T)": 8.07}, {"member": "AlCl3(NH3) (X = Cl)", "ωB97M-V": 10.3, "PBE0-D3(BJ)": 10.1, "r²SCAN-D4": 10.04, "B2GP-PLYP-D3(BJ)": 10.29, "CCSD(T)": 10.45}], "agreement": {"margin": 0.05, "all methods": {"on_each_member's_sign": {"agree": 3, "disagree": 0}, "on_each_pair's_order": {"agree": 3, "disagree": 0}}, "PBE0-D3(BJ) against ωB97M-V": {"on_each_member's_sign": {"agree": 3, "disagree": 0}, "on_each_pair's_order": {"agree": 3, "disagree": 0}, "mean_difference": -0.173, "mean_absolute_difference_as_percent_of_the_mean_size": 1.9, "mean_absolute_difference_in_changes_between_members_as_percent_of_their_mean_size": 2.2}, "r²SCAN-D4 against ωB97M-V": {"on_each_member's_sign": {"agree": 3, "disagree": 0}, "on_each_pair's_order": {"agree": 3, "disagree": 0}, "mean_difference": -0.243, "mean_absolute_difference_as_percent_of_the_mean_size": 2.7, "mean_absolute_difference_in_changes_between_members_as_percent_of_their_mean_size": 1.7}, "B2GP-PLYP-D3(BJ) against ωB97M-V": {"on_each_member's_sign": {"agree": 3, "disagree": 0}, "on_each_pair's_order": {"agree": 3, "disagree": 0}, "mean_difference": -0.04, "mean_absolute_difference_as_percent_of_the_mean_size": 0.4, "mean_absolute_difference_in_changes_between_members_as_percent_of_their_mean_size": 2.2}, "CCSD(T) against ωB97M-V": {"on_each_member's_sign": {"agree": 3, "disagree": 0}, "on_each_pair's_order": {"agree": 3, "disagree": 0}, "mean_difference": 0.0967, "mean_absolute_difference_as_percent_of_the_mean_size": 1.1, "mean_absolute_difference_in_changes_between_members_as_percent_of_their_mean_size": 3.5}}}, {"quantity": "the peak of the total cross section for ionisation by electrons, in Å²", "methods_and_checks": ["The binary-encounter-Bethe (BEB) model, on PySCF's Hartree–Fock orbitals with its threshold moved to DFT's ionisation energy, or on G₀W₀'s levels from ωB97X-D3(BJ). Both have core potentials beyond Ne. On 13 measured peak cross sections of main-group molecules (etchants, CO2 and halides of Si, Ga, Ge and Sn), BEB on Hartree–Fock's levels is off by a mean of 1.54 Å² (20.6%), and it misses the limits that were set beforehand (20% in values, 50% in their differences, and 85% of those with the right sign). On those 13, BEB on G₀W₀'s levels is off by 22.7%, and misses the limits too. On 7 more (alcohols, oxides of nitrogen and C2H2), which are too few to judge, the two are off by 12.5% and 20.6%, or 16.1% and 19.5% with a rough value for SiMe4."], "members": [{"member": "AlH3(NH3) (X = H)", "BEB on Hartree–Fock's levels": 7.76, "BEB on G₀W₀'s levels": 7.89}, {"member": "AlMe3(NH3) (X = Me)", "BEB on Hartree–Fock's levels": 16.0, "BEB on G₀W₀'s levels": 17.1}, {"member": "AlCl3(NH3) (X = Cl)", "BEB on Hartree–Fock's levels": 14.6, "BEB on G₀W₀'s levels": 16.1}], "agreement": {"BEB on G₀W₀'s levels against BEB on Hartree–Fock's levels": {"on_each_member's_sign": {"agree": 3, "disagree": 0}, "on_each_pair's_order": {"agree": 3, "disagree": 0}, "mean_difference": 0.91, "mean_absolute_difference_as_percent_of_the_mean_size": 7.1, "mean_absolute_difference_in_changes_between_members_as_percent_of_their_mean_size": 16.6}}}, {"quantity": "the mean static electronic polarisability, in Å³", "methods_and_checks": ["ωB97M-V without its VV10 term, in PySCF, with all electrons in x2c-TZVPPall and diffuse functions. The polarisability is the electronic part alone, from the dipole in small static fields. The check that follows covers only the members that are marked as within it. On 16 measured polarisabilities (of hydrides, halides, three metallocenes and OsO4), ωB97M-V is off by a mean of 0.31 Å³ (3.6%), which passes the limit of 6% that was set beforehand, as do its trends."], "members": [{"member": "AlH3(NH3) (X = H)", "ωB97M-V": 6.78}, {"member": "AlMe3(NH3) (X = Me)", "ωB97M-V": 11.8}, {"member": "AlCl3(NH3) (X = Cl)", "ωB97M-V": 11.2}]}]}